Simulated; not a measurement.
{"formula": "Ta2NbMo", "space_group": "Fm-3m", "property": "plasma frequency and Fermi velocity", "method": {"name": "r²SCAN", "program": "The DFT code and BoltzTraP2 26.3.1", "known_error": "In our tests on 28 metals, its plasma frequencies missed the measured ones by 13% in the median and were mostly too high, most of all in the magnets Fe and FeSn, at 1.7 and 2.6 times the measured."}, "notes": ["BoltzTraP2 interpolated the bands from 104 irreducible k-points. The sums over the Fermi surface are at 300 K, without spin–orbit coupling. The plasma frequency is Drude's, unscreened. All electrons are taken to have one mean free path λ, which isn't calculated. Correlations that make electrons heavier are left out."], "caution": "The crystal's structure or ground state is in some doubt; see the notes after the results.", "values": {"plasma_frequency_eV": 8.36, "rms_fermi_velocity_1e5_m_per_s": 6.64, "resistivity_times_mean_free_path_1e-16_ohm_m2": 4.96}, "structure": {"cell": {"a": 6.514}, "sites": [["Ta", "8c", 0.25, 0.25, 0.25], ["Nb", "4a", 0, 0, 0], ["Mo", "4b", 0.5, 0.5, 0.5]], "relaxed_in": "r²SCAN", "starting_structure": "a calculated one from the Alexandria database"}, "ground_state": {"method": "r²SCAN", "program": "dft", "energy_above_hull_meV_per_atom": 39, "magnetic_order": "none"}, "notes_on_the_results": {"notes": ["On their own k-mesh, these sums have 1.05 states per eV and atom at the Fermi level.", "The remaining notes are on the crystal's structure and ground state.", "Another structure of this formula, one from Alexandria in space group P4/mmm, lies 14 meV per atom below the crystal."]}, "run_times": {"this_property": ["r²SCAN single point with band energies, 3 runs (4 atoms, 9×9×9 k-mesh): from 7 s (bands at 45 k-points) to 11 s (bands at 320 k-points) on 4 vCPUs (Intel Xeon), summing to 26 s.", "BoltzTraP2, band interpolation and Boltzmann transport, 2 runs (4 atoms, 5 bands): 12 s (45 irreducible k-points) and 14 s (104 irreducible k-points) on 4 vCPUs (Intel Xeon).", "Together these used 3.5 vCPU-minutes."]}}